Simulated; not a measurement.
{"formula": "Na2PSe2S", "space_group": "C2/m", "property": "refractive index and optical absorption", "method": {"name": "r²SCAN+rVV10 by independent particles, moved to HSE06's gap, without excitons, local fields, phonons or spin–orbit coupling", "program": "dft", "known_error": "In our tests on 54 crystals with direct gaps over 1.2 eV, it missed the refractive index measured below the gap by 3% on average, while Abbe numbers were about a quarter too high, and absorption near the edge was often only half the measured."}, "notes": ["Local fields, which are strong in a molecule or a molecular ion, would lower the index most along its bonds, and can halve the birefringence.", "The onsets share the error of HSE06's gap. In our tests on 150 semiconductors to which it gave 1 to 4 eV, HSE06 missed the measured gap by 0.3 eV on average, and was up to about 1 eV too narrow in ionic ones.", "Coordinates of k are in the reciprocal axes of the conventional cell.", "The remaining notes are on the crystal's structure and ground state.", "The gap in r²SCAN+rVV10 is typically 20 to 30% too narrow, by our tests."], "structure": {"cell": {"a": 6.804, "b": 11.726, "c": 7.729, "beta": 108.3}, "sites": [["Na", "4g", 0, 0.16, 0], ["Na", "4h", 0, 0.3319, 0.5], ["P", "4i", 0.4479, 0, 0.8444], ["Se", "8j", 0.2364, 0.3455, 0.2376], ["S", "4i", 0.2933, 0, 0.2335]], "relaxed_in": "r²SCAN+rVV10", "starting_structure": "a calculated one, made by putting other elements into a structure from the Materials Project or the Crystallography Open Database and relaxing it with the learned potential PET-OMat"}, "values": {"refractive_index_at_long_wavelengths": 2.16, "electronic_permittivity": 4.65, "refractive_index_at_589_nm": 2.26, "refractive_index_at_589_nm_by_polarisation": {"at 6° from c": 2.13, "nearly perpendicular to the bc plane": 2.27, "along b": 2.38}, "birefringence_at_long_wavelengths": 0.22, "birefringence_at_589_nm": 0.253, "abbe_number": 15, "onset_of_direct_absorption_at_1_per_μm_eV": 3.54, "onset_above_band_gap_eV": 0.65, "onset_of_direct_absorption_at_10_per_μm_eV": 3.94, "direct_absorption_at_589_nm_per_μm": 0, "efficiency_of_an_ideal_solar_cell_0.5_μm_thick_by_direct_absorption_percent": 1.0}, "ground_state": {"method": "r²SCAN+rVV10", "program": "dft", "energy_above_hull_meV_per_atom": 7, "magnetic_order": "none"}, "notes_on_the_results": {"notes": ["Every transition is moved up by 0.64 eV, which makes the least direct gap 3.25 eV, as in HSE06. The band gap in HSE06 is 2.89 eV, and without phonons nothing is absorbed between the two.", "The transition across r²SCAN+rVV10's least direct gap, at a point near k = (0.31, 1, −0.02), is weak: its Kane energy 2|p|²/m is 0.01 eV, as a mean over polarisations. The first transition at that point whose mean Kane energy is 1 eV or more lies 1.25 eV higher.", "Some polarisation reaches 1 per μm at 3.48 eV, and at 3.64 eV all of them do, a spread of 0.16 eV. The first polarisation lies along b and the last at 13° from c, 90° apart.", "Up to 10 eV, the mean ε₂, smoothed by 0.1 eV, has peaks of 7.6 at 5.3 eV and 9.2 at 8.9 eV.", "Sunlight (AM1.5G) offers 2.5 mA/cm² above the band gap of 2.89 eV, of which a film 500 nm thick on a mirror, with no reflection at its front, absorbs 0.4 by direct transitions. With only the radiative loss of a perfect absorber with that gap, a film's efficiency would be 1.0%. With so indirect a gap a real film also absorbs with a phonon's help, as silicon does, and could be far more efficient."]}, "run_times": {"this_property": ["HSE06 single point with band energies (12 atoms, 36 k-points, bands at 6 k-points): 28 s on 16 vCPUs (Intel Xeon).", "r²SCAN+rVV10 single point with independent-particle optics (12 atoms, 63 k-points, 115 bands, k·p interpolation between the k-points): 35 s on 4 vCPUs (AMD EPYC).", "r²SCAN+rVV10 single point with independent-particle optics (12 atoms, 63 k-points, 1 k-point for the optics, 25 empty bands): 19 s on 4 vCPUs (AMD EPYC).", "Together these used 11 vCPU-minutes."]}}